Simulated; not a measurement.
{"formula": "C13H12ClNO", "space_group": "P2_1", "property": "band gap", "method": {"name": "HSE06, without phonons or spin–orbit coupling, but for the values that name the coupling", "program": "dft", "known_error": ""}, "notes": ["Coordinates of k are in the reciprocal axes of the conventional cell."], "structure": {"cell": {"a": 5.409, "b": 14.589, "c": 6.772, "beta": 99.85}, "sites": [["C", "2a", 0.0073, 0, 0.3166], ["C", "2a", 0.07, 0.0912, 0.0222], ["C", "2a", 0.0799, 0.9282, 0.443], ["C", "2a", 0.1381, 0.0198, 0.1572], ["C", "2a", 0.1329, 0.1777, 0.7217], ["C", "2a", 0.1993, 0.1068, 0.8641], ["C", "2a", 0.2657, 0.1897, 0.5691], ["C", "2a", 0.288, 0.8735, 0.4166], ["C", "2a", 0.3446, 0.9628, 0.1315], ["C", "2a", 0.4055, 0.0487, 0.8438], ["C", "2a", 0.4186, 0.8895, 0.2634], ["C", "2a", 0.4572, 0.5627, 0.3123], ["C", "2a", 0.4733, 0.1325, 0.5539], ["H", "2a", -0.0226, 0.222, 0.7394], ["H", "2a", 0.0186, 0.4122, 0.4345], ["H", "2a", 0.0881, 0.6346, 0.9605], ["H", "2a", 0.1497, 0.5437, 0.6657], ["H", "2a", 0.2169, 0.767, 0.8591], ["H", "2a", 0.2143, 0.2429, 0.4576], ["H", "2a", 0.3441, 0.8177, 0.5208], ["H", "2a", 0.301, 0.5177, 0.3238], ["H", "2a", 0.3888, 0.4356, 0.0448], ["H", "2a", 0.4234, 0.6452, 0.5674], ["H", "2a", 0.4243, 0.3471, 0.7594], ["H", "2a", 0.505, 0.757, 0.868], ["O", "2a", 0.3475, 0.7228, 0.8442], ["N", "2a", 0.4674, 0.98, 0.9775], ["Cl", "2a", 0.1466, 0.3381, 0.1186]], "relaxed_in": "r²SCAN+rVV10", "starting_structure": "a measured one from the Crystallography Open Database"}, "values": {"band_gap_eV": 2.77, "gap_type": "indirect", "valence_top_at": "zone-boundary point k = (0.5, 0, 0)", "conduction_bottom_at": "Γ", "least_direct_gap_eV": 2.86, "least_direct_gap_at": "Γ", "band_gap_with_spin_orbit_eV": 2.77}, "ground_state": {"method": "r²SCAN+rVV10", "program": "dft", "energy_above_hull_meV_per_atom": 159, "band_gap_eV": 2.16, "magnetic_order": "none"}, "notes_on_the_results": {"notes": ["Spin–orbit coupling doesn't change the gap in r²SCAN on this structure, and so is taken not to change HSE06's.", "The remaining notes are on the crystal's structure and ground state.", "Its volume ends 5% smaller than in the measured structure from which it began. The calculation leaves out thermal and zero-point expansion."]}, "run_times": {"this_property": ["HSE06 single point with band energies (56 atoms, 20 k-points, bands at 6 k-points): 28 s on 32 vCPUs (AMD EPYC).", "r²SCAN single point, 2 runs (56 atoms): 10 s (20 k-points) and 18 s (80 k-points) on 16 vCPUs (AMD EPYC).", "r²SCAN single point with band energies, 2 runs (56 atoms, 20 k-points): 11 s (bands at 21 k-points) and 21 s (bands at 55 k-points) on 16 vCPUs (AMD EPYC).", "r²SCAN+SOC single point with band energies (56 atoms, 20 k-points, with a search for the band edges over many further k-points): 95 s on 16 vCPUs (AMD EPYC).", "Together these used 56 vCPU-minutes.", "Of these, the runs added for a study of the band edges with spin–orbit coupling (methods run: r²SCAN, r²SCAN+SOC) used 41 vCPU-minutes.", "A calculation may also rest on runs that weren't added for it."]}}